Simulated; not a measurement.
{"formula": "Cu2ZnSnS4", "space_group": "I-4", "property": "relaxed structure and ground state", "method": {"name": "PBEsol", "program": "dft", "in_general": "The crystal is relaxed with density functional theory in a plane-wave PAW code, using PBEsol, a GGA functional, with spin. DFT starts from a learned potential's guess (PET-MAD or PET-OMat) where that lies near the starting structure, and from the starting structure too where the guess goes far. A few collinear magnetic orders are tried wherever a moment survives, and the relaxation keeps the starting symmetry unless such an order lowers it. All this is at 0 K, for perfectly ordered crystals, without zero-point energy, spin–orbit coupling, a Hubbard U or long-range dispersion forces."}, "values": {"volume_Å3_per_atom": 19.41, "density_g_per_cm3": 4.7, "formation_energy_eV_per_atom": -0.483, "band_gap_eV": 0.11, "least_direct_gap_eV": 0.11, "magnetic_order": "none"}, "structure": {"cell": {"a": 5.374, "c": 10.753}, "sites": [["Cu", "2a", 0, 0, 0], ["Cu", "2c", 0, 0.5, 0.25], ["Zn", "2b", 0, 0, 0.5], ["Sn", "2d", 0, 0.5, 0.75], ["S", "8g", 0.2405, 0.2684, 0.3799]], "relaxed_in": "PBEsol", "starting_structure": "a measured one from the Crystallography Open Database", "before_relaxation": {"space_group": "I-4", "cell": {"a": 5.434, "c": 10.85}, "sites": [["Cu", "2a", 0, 0, 0], ["Cu", "2c", 0, 0.5, 0.25], ["Zn", "2b", 0, 0, 0.5], ["Sn", "2d", 0, 0.5, 0.75], ["S", "8g", 0.2434, 0.2562, 0.3782]]}}, "measured": ["Measured at 293 K: a = 5.434 Å and c = 10.850 Å (Choubrac et al., Inorganic Chemistry, 2012; COD 4328658). The relaxed volume is 3.1% smaller. In the measured cell, the relaxed fractional coordinates put every atom within 0.08 Å of its measured place."], "notes_on_the_results": {"notes": ["Relaxed Cu₂ZnSnS₄: space group I-4, 8 atoms in the primitive cell, 19.41 Å³ per atom, 4.70 g/cm³", "Neighbours: Cu1 has 4 S at 2.27 Å [CuS₄ tetrahedron]. Cu2 has 4 S at 2.27 Å [CuS₄ tetrahedron, angles 104 to 112°]. Zn has 4 S at 2.33 Å [ZnS₄ tetrahedron]. Sn has 4 S at 2.44 Å [SnS₄ tetrahedron]. S has 2 Cu at 2.27 Å, 1 Zn at 2.33 Å and 1 Sn at 2.44 Å. The shortest Cu–Zn distance is 3.80 Å, Cu–Sn 3.80 Å, Cu–Cu 3.80 Å and Zn–Sn 3.80 Å.", "Formation energy: −0.483 eV per atom, from fcc Cu (space group Fm-3m), hcp Zn (space group P6_3/mmc), white Sn (space group I4_1/amd; PBEsol puts this form 26 meV per atom lower than grey Sn) and orthorhombic S₈ (space group Fddd).", "Magnetism: no moments survive from a start with parallel spins.", "Band gap (PBEsol): 0.11 eV, direct, at Γ."]}, "run_times": {"this_calculation": ["PBEsol single point, 5 runs (8 atoms): from 6 s (75 k-points, spin-polarised, light settings) to 11 s (245 k-points) on 4 vCPUs (AMD EPYC), summing to 43 s.", "PBEsol relaxation (8 atoms, 128 k-points, 5 steps): 13 s on 4 vCPUs (AMD EPYC).", "PBEsol single point with band energies, 3 runs (8 atoms, 128 k-points): from 5 s (bands at 3 k-points) to 14 s (bands at 126 k-points) on 4 vCPUs (AMD EPYC), summing to 31 s.", "Together these used 5.8 vCPU-minutes."]}}